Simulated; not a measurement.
{"formula": "LiTlIBr", "space_group": "P6_3mc", "property": "electric field gradients and quadrupole couplings", "method": {"name": "r²SCAN+rVV10", "program": "dft", "known_error": "In our tests on 74 crystals, 83 quadrupole couplings of various elements lay typically 10% from the measured ones, and within 25% four times in five, though small ones can be far off."}, "notes": ["The gradients are for atoms at rest. Vzz is the tensor's principal value of largest size. A coupling is the size of eQVzz/h, for the isotope's tabulated quadrupole moment Q (Stone, IAEA, INDC(NDS)-0833, 2021).", "Spin–orbit coupling is left out, which can move the gradients at and beside Tl and I. In our tests it moved some heavy elements' by next to nothing, and Bi's in Bi₂Se₃ by over half.", "We haven't compared a gradient at Tl with measurement, so the known error doesn't cover it.", "The remaining notes are on the crystal's structure and ground state.", "Without spin–orbit coupling, the gap in r²SCAN+rVV10 of a halide of Tl or Pb is typically about 10% too narrow.", "With spin–orbit coupling a gap in r²SCAN+rVV10 is usually too narrow, so it needn't be nearer the real one than the gap without."], "structure": {"cell": {"a": 4.521, "c": 15.651}, "sites": [["Li", "2a", 0, 0, 0], ["Tl", "2b", "1/3", "2/3", 0.2322], ["I", "2b", "1/3", "2/3", 0.5666], ["Br", "2a", 0, 0, 0.3438]], "relaxed_in": "r²SCAN+rVV10", "starting_structure": "a calculated one from the Alexandria database"}, "values": {"sites": {"Li": {"Vzz_1e21_V_per_m2": -0.054, "asymmetry": 0.0, "isotope": "7Li", "quadrupole_coupling_size_MHz": 0.052, "highest_NQR_line_MHz": 0.026}, "Tl": {"Vzz_1e21_V_per_m2": -2.77, "asymmetry": 0.0}, "I": {"Vzz_1e21_V_per_m2": -3.05, "asymmetry": 0.0, "isotope": "127I", "quadrupole_coupling_size_MHz": 50.7, "highest_NQR_line_MHz": 15.2}, "Br": {"Vzz_1e21_V_per_m2": 4.34, "asymmetry": 0.0, "Vzz_axis": "along c (towards a neighbouring Li)", "isotope": "79Br", "quadrupole_coupling_size_MHz": 32.4, "highest_NQR_line_MHz": 16.2}}}, "ground_state": {"method": "r²SCAN+rVV10", "program": "dft", "energy_above_hull_meV_per_atom": 98, "magnetic_order": "none"}, "notes_on_the_results": {"notes": ["By Löwdin's projections, Br's p orbital along the axis of Vzz holds 1.82 electrons, and the two across it 1.83 each on average. These counts move charge from anions to cations, so they compare only between sites with like neighbours, and to about 0.03 electron. In our tests an imbalance of under 0.2 electron followed the gradient poorly."]}, "run_times": {"this_property": ["r²SCAN+rVV10 single point with electric field gradients (8 atoms, 192 k-points): 18 s on 4 vCPUs (Intel Xeon).", "r²SCAN+rVV10 single point (8 atoms, 192 k-points): 22 s on 4 vCPUs (Intel Xeon).", "Together these used 2.7 vCPU-minutes."]}}